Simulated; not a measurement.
{"formula": "Dy2Ni12P7", "space_group": "P-6", "property": "orbital make-up of the electronic states", "method": {"name": "r²SCAN, with Löwdin's projections of the states", "program": "our DFT code", "known_error": "In our tests on 61 crystals, our DFT code and VASP agreed within 0.05 eV on a centre and 1 point on a share nine times in ten, but another choice of orbitals often changes a share by 10 to 60% of itself, and typically moves a centre by 0.1 eV, or by 0.3 for an early metal's d and 0.7 for a metal's p."}, "notes": ["Our DFT code projects the states on free atoms' orbitals, made orthogonal by Löwdin's method, and our own script averages over energy, so counts and shares are approximate.", "A shell's centre is the mean energy of the middle 80% of its filled states, over all its element's atoms, and its marks are the means around their 10% and 90% points. Its count includes its share of the bonds, so a formally empty shell has one too.", "Energies are from the Fermi level, and states are counted down to −12 eV, or −17 for Dy 5d and P 3p. A shell may have gaps between its marks, so its centre is a mean and needn't be a level. Weight in a distant band can pull a mark far out, and the centre too.", "Densities of states are of both spins, and are converged to about 5%, except beside narrow peaks and in dips. Those at the Fermi level are averaged over about 0.1 eV, so beside a steep edge they take in its tail.", "The rest of the states lies in shells that aren't named, such as most elements' outer s, or in no orbital, as between the atoms. Most metals' empty p shells aren't projected on, so their neighbours' counts and shares take in part of that weight.", "The d shell of Dy is wide enough to take in part of the neighbours' states, so its weight in the filled states and at the Fermi level can be too high.", "The remaining notes are on the crystal's structure and ground state.", "Dy is calculated as trivalent, with its 4f electrons held in the core, so their moment and levels are left out. Its PAW file is pslibrary's, regenerated with an added f projector that was set by agreement with VASP."], "structure": {"cell": {"a": 8.97, "c": 3.666}, "sites": [["Dy", "1a", 0, 0, 0], ["Dy", "1d", "1/3", "2/3", 0.5], ["Ni", "3j", 0.0999, 0.3947, 0], ["Ni", "3j", 0.3927, 0.2108, 0], ["Ni", "3k", 0.0477, 0.764, 0.5], ["Ni", "3k", 0.5462, 0.1192, 0.5], ["P", "1e", "2/3", "1/3", 0], ["P", "3j", 0.0738, 0.6293, 0], ["P", "3k", 0.2629, 0.0385, 0.5]], "relaxed_in": "r²SCAN", "starting_structure": "a calculated one from the Materials Project"}, "values": {"filled_shells": {"Dy 5d": {"electrons_per_atom": 2.5, "centre_eV": -3.69, "lower_mark_eV": null, "upper_mark_eV": -0.5}, "Ni 3d": {"electrons_per_atom": 8.8, "centre_eV": -2.47, "lower_mark_eV": -4.7, "upper_mark_eV": -0.9}, "P 3p": {"electrons_per_atom": 3.8, "centre_eV": -5.4, "lower_mark_eV": -7.4, "upper_mark_eV": -2.0}}, "states_at_the_fermi_level_per_eV_per_atom": 0.47, "mean_states_per_eV_per_atom_in_ranges_from_the_fermi_level": {"−1.5 to 0 eV": 0.77, "−0.3 to 0 eV": 0.69, "0 to 0.3 eV": 0.36, "0 to 1.5 eV": 0.4}, "shares_at_the_fermi_level_percent": {"Ni 3d": 66, "P 3p": 20, "Dy 5d": 8, "the rest": 6}, "states_at_the_fermi_level_per_eV_per_atom_of_its_element": {"Dy 5d": 0.4, "Ni 3d": 0.54, "P 3p": 0.28}}, "ground_state": {"method": "r²SCAN", "program": "our DFT code", "energy_above_hull_meV_per_atom": 0, "magnetic_order_without_4f_moments": "none"}, "notes_on_the_results": {"notes": ["Part of Dy 5d lies far down, among the s bands, which pull its lower mark down to −10.3 eV, so that isn't given as a value.", "Within 1.5 eV of the Fermi level the density of states, per eV and atom and averaged over about 0.1 eV, is highest (1.35) at −0.90 eV. It stays above half of that from −1.23 to −0.68 eV. Within 1.5 eV of the Fermi level it is lowest (0.35) at +0.65 eV."]}, "run_times": {"this_property": ["Our DFT code, r²SCAN single point with density of states (21 atoms, 250 k-points, 1,458-point k-mesh for the density of states): 94 s on 16 vCPUs (AMD EPYC)."]}}